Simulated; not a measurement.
{"material": "amorphous Al₆₅Ta₂₈Hf₇ oxide", "family": "amorphous high-κ oxides", "design": {"base": "Al", "second": "Hf", "second_percent": 7, "third": "Ta", "third_percent": 28, "fourth": null, "fourth_percent": 0, "nitrogen": 0}, "nominal_atomic_percent": {"Al": 23.09, "Hf": 2.49, "O": 64.48, "Ta": 9.95}, "method": "One cell of this glass, which learned potentials quenched from the melt and DFT then relaxed. One cell's values scatter about the glass's. Springs kept the hot anions from pairing. So fast a quench leaves more disorder than a real glass has, and the composition may really crystallise or unmix. VASP then calculated the cells in r²SCAN+rVV10 at one k-point, without spin. A cell counts as relaxed if no force is over 0.15 eV/Å. A learned potential proposes how the ions follow a strain or a field, and directions in which it slides are pinned. That can leave one cell's modulus a fifth too high. The moduli are Voigt's averages, an upper bound. Neighbours are counted within 1.32 times the cation's usual distance to its three nearest anions, and their means are over the cations. The mean bond length averages each kind of bond's median. The formation energy is from the elements' crystals and molecules, whose runs had their own cutoff and k-meshes, with no correction. The electrons' responses are plain r²SCAN's. The spectrum is of independent electrons on a finer mesh, with the empty bands raised by HSE06's shift. Tauc's line is fitted where α is 30,000 to 200,000 per cm, and no gap is given where it ends well below the cells' lowest transitions. The index is at 633 nm, from ε∞ in a finite field, with that spectrum's dispersion.", "check_against_measurements": {"summary": "Against measurements on dense films and bulk glasses of oxides and oxynitrides, this method's mean error, and its root-mean-square error in a change, were: density 1% low and 5% (45 cases); Young's modulus 18% low and 21% (29 cases); index 1% high and 3% (34 cases); dielectric constant κ 3% low and 37% (76 cases); Tauc gap 13% low and 23% (31 cases, and 1 with no value). Over amorphous materials of all sorts, they were 1% high and 2% for 50 bond lengths, and 1% high and 13% for 53 coordination numbers. No formation energy or thermal conductivity was compared.", "properties": {"density": {"bar": "met", "least_change_taken_as_resolved": "12%"}, "Young's modulus": {"bar": "missed, with an error in a change of 21% (23% among films), against a bar of 11% and 64% for predicting no change", "least_change_taken_as_resolved": "26%"}, "refractive index": {"bar": "missed, with an error in a change of 4.1% among films, against a bar of 3.5% and 19% for predicting no change", "least_change_taken_as_resolved": "7%"}, "dielectric constant κ": {"bar": "missed, with an error in a change of 37% (45% among films), against a bar of 15% and 90% for predicting no change", "least_change_taken_as_resolved": "57%"}, "Tauc gap": {"bar": "missed, with an error in a change of 23%, against a bar of 9% and 39% for predicting no change", "least_change_taken_as_resolved": "26%"}, "mean bond length": {"bar": "missed, with an error in a change of 2.7% among films, against a bar of 2% and 22% for predicting no change", "least_change_taken_as_resolved": "4%"}, "mean coordination number": {"bar": "missed, with an error in a change of 13% (15% among films), against a bar of 10% and 69% for predicting no change", "least_change_taken_as_resolved": "17%"}}}, "atoms_in_the_cell": {"Al": 24, "Hf": 2, "O": 65, "Ta": 10}, "density_g_per_cm3": 5.179, "youngs_modulus_gpa": 117.704, "mean_coordination": 5.083, "mean_bond_length_angstrom": 1.888, "formation_energy_ev_per_atom": -3.155, "static_dielectric_constant": 10.486, "refractive_index": 1.821, "tauc_gap_ev": 5.129, "bulk_modulus_gpa": 88.364, "shear_modulus_gpa": 46.051, "electronic_dielectric_constant": 3.231, "hse06_gap_between_levels_at_gamma_ev": 4.542, "failures": [], "structure_from_the_learned_potential": {"cubic_cell_side_angstrom": 10.754, "positions_angstrom": {"Al": [[8.651, 6.248, 4.52], [4.231, 7.948, 3.878], [9.051, 8.988, 10.738], [6.336, 6.28, 2.136], [2.615, 0.887, 4.632], [3.703, 4.651, 8.239], [6.421, 7.621, 9.845], [5.994, 0.878, 0.067], [3.199, 5.613, 2.878], [0.879, 7.579, 3.623], [3.899, 9.642, 6.095], [0.775, 9.868, 5.285], [10.409, 2.922, 1.291], [6.073, 3.887, 10.493], [3.498, 2.989, 10.275], [9.371, 6.533, 9.808], [8.235, 0.674, 2.273], [10.744, 5.879, 1.593], [7.94, 4.09, 2.292], [7.497, 2.091, 8.374], [3.982, 3.743, 4.954], [4.933, 7.327, 7.063], [9.326, 1.318, 10.143], [4.034, 9.349, 9.305]], "Hf": [[9.087, 8.602, 2.915], [7.081, 9.584, 5.226]], "O": [[3.294, 1.66, 9.126], [5.147, 2.412, 0.227], [2.519, 9.853, 4.96], [7.556, 6.421, 9.283], [7.186, 7.934, 2.327], [1.001, 7.541, 5.436], [9.064, 1.149, 8.214], [2.611, 7.364, 3.31], [0.159, 5.591, 10.475], [9.036, 9.914, 1.483], [6.681, 4.708, 1.173], [5.928, 1.319, 8.067], [7.508, 1.368, 10.085], [8.162, 9.583, 6.969], [0.275, 9.767, 6.958], [3.845, 3.919, 3.014], [2.679, 8.601, 10.126], [4.614, 4.416, 9.695], [8.308, 10.38, 3.73], [0.451, 2.58, 2.849], [3.979, 8.911, 1.923], [9.345, 2.866, 5.031], [0.841, 7.607, 1.667], [3.767, 7.792, 5.678], [4.982, 10.193, 10.557], [1.035, 5.676, 7.714], [9.55, 8.209, 9.068], [10.054, 6.639, 3.371], [7.562, 3.224, 6.896], [9.268, 7.296, 0.724], [5.583, 9.034, 6.43], [3.506, 6.186, 7.49], [2.926, 1.112, 2.924], [2.308, 4.018, 9.176], [2.272, 2.782, 0.73], [3.977, 3.357, 6.975], [4.055, 0.783, 5.731], [0.838, 0.942, 5.201], [1.465, 5.022, 2.446], [7.259, 9.026, 10.524], [5.539, 9.206, 3.751], [5.09, 8.006, 8.754], [6.119, 5.998, 7.08], [0.796, 4.743, 5.337], [7.676, 2.469, 3.028], [6.913, 0.894, 5.465], [0.101, 9.191, 3.798], [8.188, 7.94, 4.711], [0.327, 3.051, 7.36], [10.482, 2.81, 10.18], [7.202, 3.731, 9.162], [9.925, 10.417, 9.973], [9.431, 5.155, 8.57], [3.625, 10.206, 7.801], [7.571, 5.429, 3.378], [5.707, 3.407, 4.884], [8.618, 5.53, 6.082], [4.909, 6.453, 3.159], [2.449, 2.74, 4.836], [6.558, 0.222, 1.662], [3.266, 6.134, 1.028], [3.259, 5.342, 4.937], [9.551, 4.421, 1.658], [9.267, 1.624, 1.19], [5.642, 7.282, 0.641]], "Ta": [[9.578, 9.926, 8.049], [7.669, 5.108, 7.639], [7.345, 2.569, 5.018], [1.961, 6.124, 6.136], [2.647, 7.813, 1.052], [5.877, 9.125, 1.557], [4.209, 1.46, 7.551], [0.378, 2.905, 5.498], [2.308, 2.838, 2.56], [0.431, 4.293, 8.948]]}}, "structure_relaxed_by_dft": {"cubic_cell_side_angstrom": 10.731, "positions_angstrom": {"Al": [[8.655, 6.217, 4.524], [4.207, 7.958, 3.852], [9.022, 8.978, 10.705], [6.324, 6.265, 2.139], [2.611, 0.886, 4.596], [3.699, 4.658, 8.213], [6.397, 7.607, 9.832], [5.961, 0.877, 0.061], [3.218, 5.596, 2.901], [0.874, 7.573, 3.607], [3.906, 9.635, 6.058], [0.788, 9.811, 5.27], [10.406, 2.897, 1.293], [6.057, 3.885, 10.476], [3.475, 2.995, 10.25], [9.358, 6.515, 9.806], [8.209, 0.672, 2.268], [10.73, 5.839, 1.607], [7.926, 4.068, 2.291], [7.47, 2.08, 8.358], [3.982, 3.736, 4.966], [4.928, 7.323, 7.043], [9.302, 1.323, 10.12], [4.014, 9.328, 9.284]], "Hf": [[9.075, 8.556, 2.873], [7.099, 9.551, 5.222]], "O": [[3.252, 1.664, 9.107], [5.117, 2.415, 0.225], [2.532, 9.824, 4.903], [7.536, 6.404, 9.281], [7.162, 7.903, 2.326], [0.986, 7.583, 5.427], [9.039, 1.151, 8.194], [2.597, 7.331, 3.298], [0.165, 5.587, 10.463], [9.004, 9.9, 1.472], [6.671, 4.705, 1.175], [5.886, 1.333, 8.066], [7.482, 1.358, 10.068], [8.16, 9.549, 6.961], [0.315, 9.758, 6.955], [3.872, 3.907, 3.012], [2.67, 8.546, 10.088], [4.617, 4.416, 9.658], [8.275, 10.335, 3.707], [0.445, 2.568, 2.876], [3.953, 8.862, 1.942], [9.317, 2.872, 5.013], [0.826, 7.568, 1.668], [3.752, 7.783, 5.656], [4.94, 10.179, 10.54], [1.028, 5.678, 7.684], [9.538, 8.185, 9.056], [10.051, 6.594, 3.368], [7.539, 3.213, 6.892], [9.236, 7.296, 0.743], [5.578, 9.009, 6.405], [3.494, 6.197, 7.474], [2.931, 1.126, 2.894], [2.31, 4.03, 9.158], [2.229, 2.79, 0.715], [3.951, 3.369, 6.95], [4.049, 0.786, 5.701], [0.847, 0.931, 5.19], [1.485, 4.967, 2.462], [7.231, 9.012, 10.506], [5.533, 9.203, 3.736], [5.08, 7.999, 8.732], [6.094, 5.98, 7.069], [0.796, 4.758, 5.319], [7.649, 2.447, 3.017], [6.906, 0.88, 5.474], [0.099, 9.185, 3.764], [8.199, 7.909, 4.696], [0.348, 3.058, 7.321], [10.458, 2.804, 10.151], [7.201, 3.716, 9.161], [9.91, 10.4, 9.957], [9.415, 5.145, 8.56], [3.605, 10.174, 7.771], [7.569, 5.41, 3.377], [5.699, 3.407, 4.89], [8.61, 5.507, 6.083], [4.903, 6.45, 3.17], [2.448, 2.74, 4.823], [6.53, 0.234, 1.649], [3.266, 6.083, 1.029], [3.251, 5.331, 4.924], [9.542, 4.398, 1.664], [9.241, 1.624, 1.188], [5.604, 7.277, 0.646]], "Ta": [[9.584, 9.909, 8.036], [7.646, 5.09, 7.64], [7.332, 2.56, 5.011], [1.963, 6.153, 6.114], [2.632, 7.763, 1.042], [5.856, 9.116, 1.582], [4.166, 1.455, 7.533], [0.389, 2.905, 5.446], [2.306, 2.864, 2.552], [0.431, 4.279, 8.917]]}}, "run_times": ["melt and quench on the learned potential PET-MAD-S 1.6 (with VASP's single points, to correct its pressure), 6 runs (99 to 101 atoms): 6,914 to 9,198 s each on 4 vCPUs (AMD EPYC).", "r²SCAN+rVV10 relaxation in VASP, 6 runs (99 to 101 atoms): 324 to 535 s each on 16 vCPUs (AMD EPYC, Intel Xeon).", "r²SCAN response to a field in VASP, 4 runs (99 to 101 atoms): 931 to 2,385 s each on 16 vCPUs (AMD EPYC, Intel Xeon).", "r²SCAN+rVV10 force constants in VASP, 4 runs (99 to 101 atoms): 547 to 1,205 s each on 16 vCPUs (AMD EPYC, Intel Xeon).", "r²SCAN+rVV10 elastic constants in VASP, 6 runs (99 to 101 atoms): 655 to 1,349 s each on 16 vCPUs (AMD EPYC, Intel Xeon).", "HSE06 levels in VASP, 4 runs (99 to 101 atoms): 144 to 292 s each on 16 vCPUs (AMD EPYC).", "r²SCAN optical spectrum in VASP, 4 runs (99 to 101 atoms): 625 to 1,012 s each on 16 vCPUs (AMD EPYC)."]}